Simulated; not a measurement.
{"formula": "In7AlAs8", "space_group": "F-43m", "property": "orbital make-up of the electronic states", "method": {"name": "r²SCAN+rVV10, with Löwdin's projections of the states", "program": "our DFT code", "known_error": "In our tests on 61 crystals, our DFT code and VASP agreed within 0.05 eV on a centre and 1 point on a share nine times in ten, but another choice of orbitals often changes a share by 10 to 60% of itself, and typically moves a centre by 0.1 eV, or by 0.3 for an early metal's d and 0.7 for a metal's p."}, "notes": ["Our DFT code projects the states on free atoms' orbitals, made orthogonal by Löwdin's method, and our own script averages over energy, so counts and shares are approximate.", "A shell's centre is the mean energy of the middle 80% of its filled states, over all its element's atoms, and its marks are the means around their 10% and 90% points. Its count includes its share of the bonds, so a formally empty shell has one too.", "Energies are from the valence-band top, and states are counted down to −17 eV. A shell may have gaps between its marks, so its centre is a mean and needn't be a level. Weight in a distant band can pull a mark far out, and the centre too.", "The shares of the highest filled and the lowest empty state are means over any states that are degenerate with them. Those within 0.3 eV can differ, since a flatter band nearby can outweigh that state.", "The rest of the states lies in shells that aren't named, such as most elements' outer s, or in no orbital, as between the atoms.", "These states are calculated without spin–orbit coupling, which would split In 5p."], "caution": "Some of these results are doubtful; see the notes after them.", "values": {"filled_shells": {"In 5s": {"electrons_per_atom": 1.0, "centre_eV": -5.85, "lower_mark_eV": -11.1, "upper_mark_eV": -3.1}, "In 5p": {"electrons_per_atom": 1.7, "centre_eV": null, "lower_mark_eV": null, "upper_mark_eV": -1.1}, "Al 3p": {"electrons_per_atom": 1.7, "centre_eV": null, "lower_mark_eV": null, "upper_mark_eV": -1.7}, "As 4s": {"electrons_per_atom": 1.5, "centre_eV": -10.65, "lower_mark_eV": -12.3, "upper_mark_eV": -7.2}, "As 4p": {"electrons_per_atom": 3.8, "centre_eV": -2.58, "lower_mark_eV": -5.5, "upper_mark_eV": -0.8}}, "shares_within_0.3_eV_of_the_valence_band_top_percent": {"As 4p": 85, "In 5p": 12, "the rest": 2}, "shares_within_0.3_eV_of_the_conduction_band_bottom_percent": {"In 5s": 47, "As 4s": 31, "As 4p": 10, "In 5p": 3, "the rest": 8}, "shares_of_the_highest_filled_state_percent": {"As 4p": 88, "In 5p": 9, "the rest": 3}, "shares_of_the_lowest_empty_state_percent": {"In 5s": 55, "As 4s": 36, "As 4p": 1, "the rest": 9}}, "structure": {"cell": {"a": 12.055}, "sites": [["In", "4a", 0, 0, 0], ["In", "24g", 0.0007, 0.25, 0.25], ["Al", "4b", 0.5, 0.5, 0.5], ["As", "16e", 0.3804, 0.3804, 0.3804], ["As", "16e", 0.875, 0.875, 0.875]], "relaxed_in": "r²SCAN+rVV10", "starting_structure": "an ordered model of a disordered alloy, made by putting other elements into a structure from the Materials Project or the Crystallography Open Database and relaxing it with the learned potential PET-OMat"}, "ground_state": {"method": "r²SCAN+rVV10", "program": "our DFT code", "energy_above_hull_meV_per_atom": 8, "magnetic_order": "none"}, "notes_on_the_results": {"notes": ["Part of In 5p lies far down, among the s bands, which pull its lower mark down to −10.8 eV, and can pull its centre too, which comes out at −4.08 eV, so neither is given as a value.", "Part of Al 3p lies far down, among the s bands, which pull its lower mark down to −10.9 eV, and can pull its centre too, which comes out at −4.60 eV, so neither is given as a value.", "At the conduction-band bottom the band is so light that few k-points lie near it, so the shares within 0.3 eV of it may be off by 10 points.", "The remaining notes are on the crystal's structure and ground state.", "In r²SCAN+rVV10, a gap as narrow as this crystal's is often half the real one, or less."]}, "run_times": {"this_property": ["Our DFT code, r²SCAN+rVV10 single point with density of states (16 atoms, 5×5×5 k-mesh, 8×8×8 k-mesh for the density of states): 21 s on 16 vCPUs (AMD EPYC)."]}}